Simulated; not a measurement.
{"film": "amorphous In–Ga–Zn oxide (In:Ga:Zn = 5:1:6)", "defect": "one H in an oxygen vacancy", "method": "Plane-wave PAW DFT in VASP 6.6.1, with the potentials In_d, Ga_d_GW, Zn, O and H, at 450 eV, in a periodic amorphous cell of about 72 metal atoms, made self-consistent at the one k-point (¼, ¼, ¼). Each run begins with a rough one in PBEsol, which in a charged cell gives a BRMIX warning, as it starts from neutral atoms. Every run is a single point at a structure that r²SCAN relaxed in our DFT code, in a cell that a learned potential had quenched. A defect's structure is a minimum from a search about one site. It needn't be the lowest there, nor its charge the stable one. The cell has one defect for about 100 O, and a uniform background cancels any charge. Its O are matched to the perfect film's by the least movement, which also names any vacant site, and a distance from the defect is from the nearest of that site and its H. r²SCAN and LAK are meta-GGAs, and HSE06 is a screened hybrid. A quadrupole coupling, as NMR sees it, is C_Q = eQV_zz/h, where V_zz is the largest principal value in size of the electric field gradient at the nucleus, with the atoms at rest and no spin. η is that tensor's asymmetry, from 0 to 1, and near 1 the sign of C_Q means little. Q is 2.85783 for ²H, −25.58 for ¹⁷O, 772 for ¹¹⁵In, 107 for ⁷¹Ga and 122 for ⁶⁷Zn, in mb (Pyykkö, Mol. Phys. 116, 1328, 2018), the last good to 8%. The cores are frozen, so their polarisation is left out. The atoms described are any H, any hydroxyl's O, the nearest metal to any H on metal and, where electrons are trapped, the nearby metal or pair of metals whose spheres gain most s electrons in r²SCAN. Beside an H, those must also match the metals that hold the electrons in our DFT code. If that leaves no O or no metal, the most changed one is added, which is that within 4 Å whose 1s level the defect moves most, up or down. In, Ga and Zn count as bonded to O within 2.65, 2.35 and 2.5 Å, and to H within 2.45, 2.2 and 2.25, and H to O within 1.3.", "film's_making": "The film is modelled by 7 cubic, periodic and stoichiometric cells of 162 atoms, with no surface and no hydrogen of their own. A learned potential cooled each from a melt, at 10 K/ps from 1,900 to 700 K, at no pressure. 1 more of this film's cells was dropped for beginning to crystallise. r²SCAN relaxed the cells to zero pressure, though a cube keeps a shear stress of about 1 GPa, and aged them: it put a vacancy (neutral, and +2) or a proton at each O, or a hydride beside each metal atom, relaxed, undid that and relaxed again, and kept any form that was over 0.04 eV lower with no O–O or metal–metal bond. A wider search can still find lower ones. A sputtered or ALD film isn't made so, and its structure may differ.", "known_errors": "Against PySCF's r²SCAN with all electrons in 11 small molecules, the gradients at In, Ga and Zn were on average 10 to 12% too small with the usual potentials, and 2 to 4% with semicore ones, which free the next s and p shells. With either they were about 4% too small at O, and 3% too large at H. In four cells of amorphous InGaZnO₄, semicore potentials raised In's by 10%, Ga's by 9% and Zn's by 4%. No value here is corrected for that. In five defects' cells with the usual potentials, a cutoff of 600 eV or four k-points moved an element's in r²SCAN by under 1% on average. No larger cell was tried, and no second code has repeated a film.", "lab_check": "Against seven measured couplings of Zn, Ga and O in crystalline oxides and hydroxides, r²SCAN's median miss was 20%, which misses our bar of 15%, LAK's 20% and HSE06's 18%. r²SCAN's were 20 to 26% too small at three Ga, 43% at the one Zn, and up to 17% too large at three O. With semicore potentials, which we tried afterwards, its median miss was 18%. We found none at In or H, or in a film.", "series": "Quadrupole couplings: single H atoms in oxygen vacancies in amorphous In–Ga–Zn oxide (In:Ga:Zn = 5:1:6)", "cell": {"name": "cell 2, site 109", "atoms_with_no_defect": "In30 Ga6 Zn36 O90", "side_Å": 12.76, "film's_density_g/cm³": 6.14}, "charge": "−1", "hydrogen_is": "H on metal", "metals_about_the_vacant_site_in_the_perfect_film": "InGaZn2", "atoms_within_4_Å_of_the_defect_or_described_below,_by_their_numbers_in_this_cell,_xyz_in_Å": "the vacant site: -0.32 -0.61 -0.29; H 161: 0.00 0.00 0.00; Ga 31: -1.27 1.04 -0.29; O 74: -0.97 -2.05 0.30; In 29: 1.80 -0.16 -0.30; Zn 42: -1.29 -1.47 -1.68; Zn 68: 0.04 -1.45 1.82; O 109: -1.91 0.35 -1.86; O 130: 1.69 1.54 1.31; O 151: -0.32 2.57 -0.52; O 139: -2.29 0.86 1.15; O 116: 1.48 0.82 -2.22; O 115: 1.88 -1.77 1.17; O 120: 2.46 -1.74 -1.65; Zn 52: 0.14 2.26 -2.46; Zn 46: -0.93 -3.94 -0.33; O 110: 0.19 -0.25 3.39; O 141: -0.16 -1.42 -3.61; O 89: -1.50 -3.36 -2.12; Zn 45: 1.53 3.21 0.24; Zn 36: 1.70 -0.83 -3.34; O 73: 3.77 0.65 -0.41; In 16: 1.06 1.74 3.41; In 17: -1.41 -4.29 2.33", "about_this_form": ["A wider search in r²SCAN has since found a lower form at this site and charge.", "In r²SCAN this form's highest filled level lies over the conduction edge or within 0.3 eV of it, so in a larger cell the band may take its electrons.", "Its H is bonded as at charge +1, and metals nearby trap the two further electrons. Except in Ga-rich films with no In, such forms nearly always lie over their site's form at +1 in HSE06, even with the Fermi level at the conduction edge."], "nuclei": [{"nucleus": "²H of atom 161", "is": "an H on metal", "neighbours_(and_how_many_O_each_metal_has)": "Ga at 1.67 Å (3 O), In at 1.83 Å (5 O); nearest O at 2.29 and 2.63 Å", "C_Q_MHz": {"r²SCAN": 0.086, "LAK": 0.089, "HSE06": 0.09}, "η": {"r²SCAN": 0.19, "LAK": 0.19, "HSE06": 0.19}}, {"nucleus": "¹⁷O of atom 74", "is": "the most changed O within 4 Å", "neighbours_(and_how_many_O_each_metal_has)": "Zn at 1.92 Å (4 O), Zn at 1.99 Å (3 O), Zn at 2.09 Å (4 O); H at 2.29 Å", "from_the_defect_Å": 1.69, "in_the_perfect_film": "Zn at 1.97 Å (4 O), Zn at 1.97 Å (4 O), In at 2.08 Å (5 O), Zn at 2.19 Å (5 O)", "moved_from_there_Å": 1.51, "in_the_perfect_film_in_r²SCAN": {"C_Q_MHz": 2.81, "η": 0.71}, "C_Q_MHz": {"r²SCAN": -4.99, "LAK": -4.87, "HSE06": -5.41}, "η": {"r²SCAN": 0.8, "LAK": 0.69, "HSE06": 0.68}}, {"nucleus": "⁷¹Ga of atom 31", "is": "the nearest metal to an H on metal", "neighbours": "O at 1.77, 1.82 and 1.83 Å; H at 1.67 Å; nearest metal Zn at 2.86 Å", "from_the_defect_Å": 1.67, "in_the_perfect_film": "O at 1.79, 1.84, 1.85 and 1.90 Å; nearest metal Zn at 2.79 Å", "moved_from_there_Å": 0.11, "in_the_perfect_film_in_r²SCAN": {"C_Q_MHz": 19.1, "η": 0.76}, "C_Q_MHz": {"r²SCAN": 25.8, "LAK": 25.7, "HSE06": 27.4}, "η": {"r²SCAN": 0.43, "LAK": 0.43, "HSE06": 0.43}}, {"nucleus": "¹¹⁵In of atom 17", "is": "a metal with a share of the trapped electrons", "neighbours": "O at 2.15, 2.21, 2.24 and 2.26 Å; nearest metal Zn at 2.72 Å", "from_the_defect_Å": 4.64, "in_the_perfect_film": "O at 2.08, 2.13, 2.15, 2.16 and 2.18 Å; nearest metal Zn at 3.05 Å", "moved_from_there_Å": 0.64, "s_electrons_gained_in_r²SCAN": 0.13, "in_the_perfect_film_in_r²SCAN": {"C_Q_MHz": 173, "η": 0.08}, "C_Q_MHz": {"r²SCAN": -132, "LAK": -128, "HSE06": -132}, "η": {"r²SCAN": 0.54, "LAK": 0.73, "HSE06": 0.65}}], "other_atoms_within_4_Å": {"columns": "the atom (and its neighbours), its distance from the defect in Å, C_Q in MHz in the perfect film in r²SCAN, the same here in r²SCAN, LAK and HSE06, and η here in r²SCAN", "rows": ["In 29 (5 O and 1 H, was 6 O) 1.83 -110 -137 -138 -140 0.92", "Zn 42 (4 O) 1.90 27.7 35.0 35.9 35.7 0.95", "Zn 68 (4 O) 2.30 16.6 34.5 35.2 35.1 0.63", "O 109 (GaZn2) 2.43 2.29 3.87 3.65 4.02 0.46", "O 130 (In3Zn) 2.63 2.14 2.60 2.55 2.59 0.52", "O 151 (InGaZn2) 2.64 -2.88 -2.68 -2.51 -2.81 0.69", "O 139 (InGaZn) 2.70 3.19 3.43 3.20 3.61 0.62", "O 116 (InZn3) 2.79 -1.20 -1.04 -0.97 -1.07 0.62", "O 115 (InGaZn2) 2.84 4.52 4.24 3.96 4.45 0.57", "O 120 (InGaZn2) 3.29 -2.91 -3.04 -2.98 3.18 0.99", "Zn 52 (4 O) 3.34 33.9 36.6 37.3 36.7 0.33", "Zn 46 (3 O, was 4 O) 3.39 -23.2 12.0 11.3 11.0 0.72", "O 110 (InZn3) 3.40 -5.00 -5.09 -4.87 -5.33 0.42", "O 141 (In2Zn2) 3.42 -2.34 -2.64 -2.55 -2.75 0.79", "O 89 (InZn3) 3.51 -1.39 -0.96 -0.83 -1.09 0.72", "Zn 45 (4 O) 3.57 21.6 20.5 21.0 20.9 0.46", "Zn 36 (4 O, was 5 O) 3.66 10.2 16.4 16.8 16.8 0.68", "O 73 (In3Zn) 3.84 -3.45 -3.51 -3.28 -3.71 0.84", "In 16 (5 O) 3.97 -187 144 -141 149 1.00"]}, "run_times": ["r²SCAN ground state, with core levels and field gradients, in VASP, 2 runs (162 atoms): 511 to 599 s each on 16 vCPUs (AMD EPYC, Intel Xeon).", "LAK ground state, with core levels and field gradients, in VASP (162 atoms): 1,142 s on 16 vCPUs (AMD EPYC).", "HSE06 ground state, with core levels and field gradients, in VASP (162 atoms): 3,452 s on 16 vCPUs (AMD EPYC)."]}